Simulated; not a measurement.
{"formula": "Ca2GaSi", "space_group": "Amm2", "property": "relaxed structure and formation energy", "method": {"name": "r²SCAN", "program": "dft", "known_error": "On alloys and other crystals with few anions or none in our tests, it missed measured formation enthalpies by 0.05 eV per atom and volumes by 1.5% on average. Its competing phases and elements may have used one too. Put on one zero, their energies agreed within 0.13 meV per atom in nine of ten, but about one magnetic run in fifty ended in another state."}, "notes": ["A learned potential took the relaxation's first steps, and DFT finished it. No distortion of lower symmetry was looked for, except any that an order of spins or orbitals brings, so the crystal may be unstable against one.", "The hull is built from a list of measured and predicted phases of these elements, in the same method. Most of those were relaxed by a learned potential and then loosely by DFT, which in a few left the potential's cell as it was.", "The states at the Fermi level are averaged over about 0.1 eV.", "A label such as Ca1 counts that element's sites, in the structure's order.", "The formation energy is relative to fcc Ca, α-Ga and diamond Si.", "Our list of phases has no other structure of this formula, so none was compared.", "The relaxed crystal is itself among the listed phases, one from the Materials Project."], "structure": {"cell": {"a": 4.082, "b": 4.441, "c": 11.019}, "sites": [["Ca", "2a", 0, 0, 0], ["Ca", "2b", 0.5, 0, 0.281], ["Ga", "2a", 0, 0, 0.7063], ["Si", "2b", 0.5, 0, 0.5714]], "relaxed_in": "r²SCAN", "before_relaxation": {"source": "a calculated one from the Materials Project", "space_group": "Amm2", "cell": {"a": 4.087, "b": 4.451, "c": 11.022}, "sites": [["Ca", "2a", 0, 0, 0], ["Ca", "2b", 0.5, 0, 0.2811], ["Ga", "2a", 0, 0, 0.7063], ["Si", "2b", 0.5, 0, 0.5715]]}}, "values": {"formation_energy_eV_per_atom": -0.604, "energy_above_hull_meV_per_atom": 0, "cohesive_energy_eV_per_atom": 3.52, "band_gap_eV": 0.0, "states_at_fermi_level_per_eV_per_atom": 0.28, "unenhanced_sommerfeld_coefficient_mJ_per_K2_per_mol_of_atoms": 0.66, "density_g_per_cm3": 2.96, "volume_Å3_per_atom": 24.97, "magnetic_order": "none", "dimensions_of_bonding": 3, "is_polar": true, "nearest_neighbours_Å": {"Ga–Si": 2.53, "Ca–Si": 3.12, "Ca–Ga": 3.13}, "neighbours": {"Ca1": "4 Si at 3.12 Å, 3 Ga (2 at 3.18 and 1 at 3.24 Å) and 6 Ca (2 at 3.71 and 4 at 3.86 Å)", "Ca2": "4 Ga at 3.13 Å, 3 Si at 3.20 Å and 6 Ca (2 at 3.71 and 4 at 3.86 Å)", "Ga": "2 Si at 2.53 Å (108° apart) and 7 Ca (4 at 3.13, 2 at 3.18 and 1 at 3.24 Å)", "Si": "2 Ga at 2.53 Å (108° apart) and 7 Ca (4 at 3.12 and 3 at 3.20 Å)"}, "lowest_mixture_of_other_formulas": [{"formula": "Ca4GaSi3", "space_group": "Pmm2", "share_of_atoms": 0.462, "formation_energy_eV_per_atom": -0.609, "structure_is_from": "the Materials Project"}, {"formula": "Ca3Ga5", "space_group": "Cmcm", "share_of_atoms": 0.308, "formation_energy_eV_per_atom": -0.588, "structure_is_from": "the Materials Project"}, {"formula": "Ca2Si", "space_group": "Pnma", "share_of_atoms": 0.231, "formation_energy_eV_per_atom": -0.544, "structure_is_from": "the Materials Project"}], "energy_above_that_mixture_meV_per_atom": -17}, "notes_on_the_results": {"notes": ["No moments survive from a start with parallel spins."]}, "run_times": {"relaxation_and_ground_state": ["r²SCAN single point, 3 runs (4 atoms): from 5 s (336 k-points, light settings) to 15 s (336 k-points, spin-polarised, light settings) on 4 vCPUs, summing to 27 s.", "r²SCAN relaxation (4 atoms, 420 k-points, 5 steps): 11 s on 4 vCPUs (AMD EPYC 9R45).", "r²SCAN relaxation (4 atoms, 2,048 k-points, 5 steps): 19 s on 16 vCPUs (AMD EPYC).", "r²SCAN single point with band energies (4 atoms, 448 k-points, bands at 347 k-points): 16 s on 16 vCPUs (AMD EPYC).", "Together these used 12 vCPU-minutes."]}}